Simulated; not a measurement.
{"formula": "Pd5AgBi2", "space_group": "I4/mmm", "property": "plasma frequency and Fermi velocity", "method": {"name": "r²SCAN", "program": "The DFT code and BoltzTraP2 26.3.1", "known_error": "In our tests on 28 metals, its plasma frequencies missed the measured ones by 13% in the median and were mostly too high, most of all in the magnets Fe and FeSn, at 1.7 and 2.6 times the measured."}, "notes": ["BoltzTraP2 interpolated the bands from 957 irreducible k-points. The sums over the Fermi surface are at 300 K, without spin–orbit coupling. The plasma frequency is Drude's, unscreened. All electrons are taken to have one mean free path λ, which isn't calculated. Correlations that make electrons heavier are left out."], "structure": {"cell": {"a": 4.993, "c": 11.601}, "sites": [["Pd", "2a", 0, 0, 0], ["Pd", "8g", 0, 0.5, 0.1206], ["Ag", "2b", 0, 0, 0.5], ["Bi", "4e", 0, 0, 0.2411]], "relaxed_in": "r²SCAN", "starting_structure": "a calculated one from the Alexandria database"}, "values": {"plasma_frequency_eV": 4.87, "rms_fermi_velocity_1e5_m_per_s": 6.77, "resistivity_times_mean_free_path_1e-16_ohm_m2": 14.8, "lowest_plasma_frequency_eV": 4.53, "highest_plasma_frequency_eV": 5.03, "resistivity_times_mean_free_path_along_best_axis_1e-16_ohm_m2": 14.0, "resistivity_times_mean_free_path_along_worst_axis_1e-16_ohm_m2": 16.7}, "ground_state": {"method": "r²SCAN", "program": "dft", "energy_above_hull_meV_per_atom": 79, "magnetic_order": "none"}, "notes_on_the_results": {"notes": ["The plasma frequency is 5.03 eV in the ab plane and 4.53 along c, with a root mean square of 4.87. On their own k-mesh, these sums have 0.36 states per eV and atom at the Fermi level.", "The resistivity times λ is 14.0 × 10⁻¹⁶ Ω m² in the ab plane and 16.7 along c, with a harmonic mean of 14.8."]}, "run_times": {"this_property": ["r²SCAN single point with band energies, 2 runs (8 atoms, 400 k-points): 19 s (bands at 60 k-points) and 31 s (bands at 153 k-points) on 4 vCPUs (AMD EPYC).", "r²SCAN single point with band energies, 5 runs (8 atoms, 400 k-points): from 12 s (bands at 338 k-points) to 22 s (bands at 957 k-points) on 16 vCPUs, summing to 81 s.", "BoltzTraP2, band interpolation and Boltzmann transport, 4 runs (8 atoms, 5 bands): from 7 s (60 irreducible k-points) to 12 s (957 irreducible k-points) on 4 vCPUs (Intel Xeon), summing to 35 s.", "Together these used 27 vCPU-minutes."]}}